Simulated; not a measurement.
{"formula": "Ca5P8", "space_group": "C2/m", "property": "point defect", "of": {"defect": "Ca vacancy", "site": ["Ca", "2a", 0, 0, 0]}, "method": {"name": "HSE06 supercell at one k-point, with the atoms held where r²SCAN left them after a search in PBEsol, and corrected for its size", "program": "VASP 6.6.1, with our DFT code for the band gap and the permittivities, and pydefect 0.10.1 for the correction", "known_error": "This sort of defect wasn't checked systematically, but donors' levels deeper than 0.1 eV were 0.3 eV from measured ones on average, and anion vacancies' 0.5 eV."}, "notes": ["Each charge's spin was chosen in PBEsol, at a k-point that splits degenerate levels, so a higher one may be the true one.", "The remaining notes are on the crystal's structure and ground state.", "The gap in r²SCAN is typically 20 to 30% too narrow, by our tests."], "caution": "Some of these results are doubtful; see the notes after them.", "structure": {"cell": {"a": 6.911, "b": 11.901, "c": 7.487, "beta": 108.2}, "sites": [["Ca", "2a", 0, 0, 0], ["Ca", "4g", 0, 0.325, 0], ["Ca", "4h", 0, 0.1654, 0.5], ["P", "4i", 0.2784, 0, 0.7422], ["P", "4i", 0.4475, 0, 0.3366], ["P", "8j", 0.2315, 0.3476, 0.7401]], "relaxed_in": "r²SCAN", "starting_structure": "a calculated one from the Materials Project"}, "values": {"host_band_gap_eV": 1.88, "stable_charges": null, "transition_levels": [{"charges": "0/-2", "above_valence_band_eV": null, "below_conduction_band_eV": null}]}, "ground_state": {"method": "r²SCAN", "program": "our DFT code", "energy_above_hull_meV_per_atom": 0, "magnetic_order": "none"}, "notes_on_the_results": {"notes": ["Charges from +2 to −2 were calculated, in a supercell of 52 atoms whose images lie 10.9 Å apart. There, at one mean-value k-point, away from Γ, VASP relaxed 13 defect structures with PBEsol, and then, with r²SCAN, the best at each charge that the defect held. A relaxation stops, often at its first step in the second functional, once it is predicted to gain under 4 meV more in the first or 8 meV in the second, and that gain is counted. One that runs out of steps may have up to 50 meV left. The size correction (after Kumagai and Oba) uses a static permittivity of 13.9 to 18.7 by axis. Of three sites it is on the one that is lowest at a charge of 0, by 0.15 and 0.73 eV in PBEsol. Its other charges were started only there, and on another site its levels may differ.", "VASP then ran HSE06 on two of the defect's structures and on the perfect cell, with the atoms held. Those are the states that were stable in r²SCAN or might become so, and the hybrid hasn't tested any other charge. The valence-band top is the perfect cell's highest level, moved by r²SCAN's step from its k-point to the true top, and the gap of 1.9 eV is HSE06's by our DFT code.", "As the Fermi level rises through the gap, the defect's charge seems to go from 0 to −2. (0/−2) isn't settled: at a charge of −1, its hole might trap itself in so polar a crystal, and no distortion that would trap it was calculated. Whatever that state's energy, the charges 0 and −2 cross 0.51 eV above the valence-band top and 1.37 eV below the conduction-band bottom. The charge of 0 may not be stable at all, since the state at a charge of −1 may lie lower. No positive state was found to be stable in the gap.", "Counting from the valence-band top, the study from r²SCAN's energies, in the same gap, has (0/−2) unsettled at 0.60 eV. Not all of that study's levels are settled.", "At a charge of 0, with two unpaired electrons and 74% of the atoms' spin on four P, its 8 nearest P (at first 2.87 to 3.32 Å away) move by under 0.05 Å on average. At a charge of −2, its 8 nearest P (at first 2.87 to 3.32 Å away) move by under 0.05 Å on average.", "The study in r²SCAN has these doubts, which the hybrid hasn't tested. Two or more of the vacancy's holes can bond the anions around it in many ways, and the search began from few of those. In our tests on cations' vacancies a wider one lowered some states by over 1 eV, and changed the stable charges of 25 of 38, mostly by adding a positive one low in the gap. So at the charges that hold that many holes the energy may be too high, and a stable charge or a level may be missing or wrong. A separate search, for the crystal's doping limits, found this defect lower, with a formation energy at the valence-band top of 3.14 eV at a charge of −1, though perhaps on another site. So a stable charge or a level may be missing or wrong here."]}, "run_times": {"this_property": ["Our DFT code, r²SCAN single point (13 atoms, 32 k-points): 10 s on 4 vCPUs (AMD EPYC).", "Our DFT code, HSE06 single point with band energies (13 atoms, 63 k-points, bands at 5 k-points): 3.4 min on 16 vCPUs (AMD EPYC).", "Our DFT code, r²SCAN single point with band energies (13 atoms, 63 k-points, bands at 4 k-points): 10 s on 4 vCPUs (AMD EPYC).", "Our DFT code, r²SCAN DFPT Γ-point phonons, permittivity and Born charges with their ground state (13 atoms, 84 k-points, further k-points of its own for the field's response): 61 s on 16 vCPUs (AMD EPYC).", "pydefect, finite-size charge corrections, 13 runs: 1 to 3 s each on 4 vCPUs (AMD EPYC), summing to 30 s.", "Its runs, timed or not, include those on the perfect crystal, and the semilocal search for the defect's structures."]}}